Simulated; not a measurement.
{"material": "amorphous Hf₀.₆Ti₀.₄O₂ on Si", "family": "amorphous insulators on silicon, germanium and other cubic channels", "design": {"channel": "Si", "host": "Hf", "guest": "Ti", "share": 0.4, "nitrogen": 0}, "what": "one cell of amorphous Hf₀.₆Ti₀.₄O₂", "formula": "Hf21Ti14O70", "method": "Quenched from the melt with the learned potential PET-MAD, which also gave the vibrations, and relaxed with its cell in r²SCAN (our DFT code). The gap with vibrations is from one snapshot, so its difference from the gap at rest is noisy. A gap is at Γ. It passes over one filled level for every 20 anions, and up to as many empty ones that are spread over fewer than ten atoms. The optical permittivity is from r²SCAN in VASP.", "check_against_measurements": {"summary": "This method failed its check, against internal photoemission from one group on 12 channels and photoemission from seven groups on silicon. Between channels, a change in the insulator's conduction edge over the channel's valence edge was 0.68 eV off (root mean square), where 0.5 was allowed and predicting no change gives 0.70. A change of insulator was 0.69 eV off for electrons, against 0.64, and 0.87 for holes, against 0.92. Without silica, both were about twice as far off as predicting no change. Against internal photoemission, the conduction edges of insulators other than silica lay 0.5 eV too low on silicon, on average, and 0.5 eV too high on germanium. Barriers for holes were 0.7 eV too high on average, and Al₂O₃'s and HfO₂'s on silicon 0.9 to 2.3 eV too high. Nine of the alloy channels weren't compared, SiGe among them. The channel's gap, which the barrier for electrons subtracts, is unchecked, as are the density, the permittivity and the bonds.", "properties": {}}, "caveats": ["By our own rule, a cell is partly crystallised if its cations' strongest Bragg peak is over half a perfect crystal's. Glassy ones have 0.15 to 0.4 of it, and some lie between.", "The hybrid's gaps of these glasses can miss those of real films by about 2 eV either way. Silica's is 9.9 eV against a measured 8.9 (Afanas'ev and Stesmans, 2000)."], "quench_ps": 14.4, "partly_crystallised": false, "density_g_cm3": 6.493, "optical_permittivity_zz": 4.227, "gap_ev": {"r2scan": 3.709, "hse06": 4.939, "dielectric_dependent_pbe0": 5.578, "dielectric_dependent_pbe0_with_vibrations": 5.086}, "cations": {"Hf": {"anions_around": 6.286, "median_bond_angstrom": 2.095}, "Ti": {"anions_around": 5.286, "median_bond_angstrom": 1.923}}, "largest_force_left_ev_angstrom": 0.046, "structure_from_learned_potential": {"lattice_angstrom": [[11.239, 0.0, 0.0], [0.0, 11.239, 0.0], [0.0, 0.0, 11.239]], "sites_fractional": [["O", 0.8149, 0.0153, 0.1318], ["O", 0.0516, 0.7541, 0.5415], ["O", 0.8463, 0.6347, 0.9672], ["O", 0.2156, 0.9861, 0.9904], ["O", 0.6239, 0.1504, 0.1274], ["O", 0.0697, 0.199, 0.8041], ["Hf", 0.548, 0.4481, 0.7039], ["Hf", 0.951, 0.4016, 0.4644], ["Ti", 0.1291, 0.0476, 0.8628], ["Hf", 0.603, 0.0804, 0.2896], ["Hf", 0.2024, 0.8347, 0.0965], ["Hf", 0.4159, 0.7768, 0.6312], ["Hf", 0.9299, 0.7957, 0.4239], ["O", 0.9031, 0.3934, 0.8613], ["O", 0.281, 0.8208, 0.5114], ["O", 0.1526, 0.4711, 0.8827], ["Hf", 0.7506, 0.4882, 0.9078], ["O", 0.7183, 0.5322, 0.7234], ["O", 0.0057, 0.6846, 0.2935], ["Ti", 0.1002, 0.757, 0.7864], ["O", 0.3891, 0.3871, 0.7436], ["O", 0.5873, 0.8401, 0.9398], ["Ti", 0.1172, 0.5665, 0.268], ["Hf", 0.6705, 0.0005, 0.0114], ["O", 0.8644, 0.1252, 0.7612], ["O", 0.7448, 0.7934, 0.0948], ["O", 0.3828, 0.6163, 0.5207], ["O", 0.0857, 0.5173, 0.4348], ["O", 0.2289, 0.9047, 0.2533], ["O", 0.4444, 0.3077, 0.0953], ["Ti", 0.6246, 0.8058, 0.2389], ["Hf", 0.906, 0.215, 0.9218], ["O", 0.8335, 0.2458, 0.5279], ["Ti", 0.0355, 0.4782, 0.7651], ["O", 0.6263, 0.6217, 0.9283], ["O", 0.5761, 0.9356, 0.1611], ["O", 0.464, 0.611, 0.7339], ["O", 0.8097, 0.533, 0.1982], ["Hf", 0.9286, 0.1152, 0.3957], ["O", 0.3994, 0.446, 0.2955], ["O", 0.2388, 0.6624, 0.1423], ["O", 0.0052, 0.0782, 0.9929], ["O", 0.4638, 0.7951, 0.3306], ["Ti", 0.6773, 0.2687, 0.4586], ["O", 0.847, 0.601, 0.4891], ["O", 0.7375, 0.1639, 0.9424], ["O", 0.0433, 0.2389, 0.4675], ["Hf", 0.1911, 0.6438, 0.5274], ["O", 0.7999, 0.7655, 0.7641], ["O", 0.7845, 0.734, 0.3024], ["Hf", 0.5751, 0.2515, 0.989], ["O", 0.9951, 0.6316, 0.7597], ["O", 0.9487, 0.0378, 0.5656], ["Ti", 0.1823, 0.5526, 0.0308], ["O", 0.4301, 0.0737, 0.3185], ["O", 0.1442, 0.7284, 0.9329], ["O", 0.1819, 0.4332, 0.144], ["O", 0.945, 0.9464, 0.3315], ["O", 0.2418, 0.6373, 0.3498], ["O", 0.4097, 0.8704, 0.7822], ["Hf", 0.9768, 0.1978, 0.6454], ["O", 0.8108, 0.8426, 0.5514], ["O", 0.3699, 0.8388, 0.0183], ["O", 0.4674, 0.9393, 0.5395], ["O", 0.5976, 0.3571, 0.5622], ["O", 0.3472, 0.5772, 0.9535], ["Hf", 0.8226, 0.3462, 0.1942], ["Ti", 0.7506, 0.5733, 0.3528], ["Hf", 0.4276, 0.6122, 0.3463], ["Ti", 0.1032, 0.2854, 0.2008], ["O", 0.5656, 0.2681, 0.3263], ["O", 0.9968, 0.3847, 0.2823], ["Hf", 0.478, 0.6952, 0.0026], ["Ti", 0.7354, 0.7648, 0.9242], ["O", 0.0342, 0.5826, 0.1005], ["Hf", 0.8931, 0.6913, 0.1388], ["O", 0.246, 0.2483, 0.2579], ["Hf", 0.3044, 0.5315, 0.7798], ["O", 0.0108, 0.8455, 0.1085], ["O", 0.9534, 0.2925, 0.0842], ["O", 0.7828, 0.406, 0.3785], ["Hf", 0.8438, 0.9483, 0.7177], ["O", 0.5317, 0.6699, 0.1688], ["O", 0.0312, 0.1339, 0.2394], ["Hf", 0.745, 0.6784, 0.6241], ["O", 0.2743, 0.0605, 0.7986], ["O", 0.1691, 0.5047, 0.6577], ["O", 0.6596, 0.916, 0.3647], ["O", 0.5063, 0.0804, 0.9356], ["O", 0.9728, 0.3849, 0.6414], ["O", 0.7968, 0.928, 0.9007], ["Ti", 0.3782, 0.9732, 0.8977], ["O", 0.6793, 0.9868, 0.6791], ["O", 0.7937, 0.1931, 0.3011], ["O", 0.7147, 0.3756, 0.0517], ["Ti", 0.6275, 0.9391, 0.5365], ["Ti", 0.4105, 0.2957, 0.2505], ["Hf", 0.3522, 0.9206, 0.3772], ["O", 0.0471, 0.9174, 0.7845], ["O", 0.6469, 0.1068, 0.4736], ["O", 0.5954, 0.7623, 0.5889], ["O", 0.6096, 0.3719, 0.8523], ["O", 0.2414, 0.7086, 0.7097], ["O", 0.6033, 0.5881, 0.397], ["Ti", 0.9656, 0.0029, 0.1428]]}, "structure_after_r2scan": {"lattice_angstrom": [[11.23, -0.248, 0.223], [-0.248, 11.038, 0.174], [0.223, 0.174, 11.439]], "sites_fractional": [["O", 0.8178, 0.0161, 0.1268], ["O", 0.0515, 0.7703, 0.5281], ["O", 0.8424, 0.6329, 0.9653], ["O", 0.2164, 0.9782, 0.99], ["O", 0.6498, 0.1725, 0.1322], ["O", 0.0781, 0.2043, 0.7992], ["Hf", 0.5398, 0.4386, 0.7023], ["Hf", 0.9628, 0.3935, 0.4562], ["Ti", 0.1367, 0.0556, 0.8665], ["Hf", 0.6253, 0.0828, 0.2896], ["Hf", 0.2019, 0.8275, 0.1008], ["Hf", 0.4117, 0.7825, 0.6304], ["Hf", 0.9249, 0.7909, 0.4231], ["O", 0.8961, 0.3957, 0.857], ["O", 0.2809, 0.8298, 0.5082], ["O", 0.1369, 0.4799, 0.8745], ["Hf", 0.7419, 0.4885, 0.8993], ["O", 0.7103, 0.53, 0.7211], ["O", 0.998, 0.6884, 0.2867], ["Ti", 0.1032, 0.7622, 0.7962], ["O", 0.3753, 0.3814, 0.7424], ["O", 0.5885, 0.8404, 0.9476], ["Ti", 0.1081, 0.5753, 0.2722], ["Hf", 0.6772, 0.0014, 0.0099], ["O", 0.8701, 0.1284, 0.7622], ["O", 0.7441, 0.7897, 0.0925], ["O", 0.3753, 0.6239, 0.523], ["O", 0.063, 0.5431, 0.4478], ["O", 0.2433, 0.8995, 0.2496], ["O", 0.4434, 0.2903, 0.1103], ["Ti", 0.6263, 0.8049, 0.2395], ["Hf", 0.9059, 0.219, 0.9255], ["O", 0.8413, 0.2354, 0.5251], ["Ti", 0.0288, 0.483, 0.7555], ["O", 0.6205, 0.622, 0.9247], ["O", 0.5845, 0.9434, 0.1662], ["O", 0.4633, 0.6064, 0.7274], ["O", 0.7924, 0.5255, 0.1986], ["Hf", 0.9363, 0.1103, 0.3992], ["O", 0.4099, 0.4353, 0.3078], ["O", 0.2277, 0.6459, 0.1453], ["O", 0.0165, 0.0914, 0.996], ["O", 0.4681, 0.7954, 0.3339], ["Ti", 0.6898, 0.2684, 0.4654], ["O", 0.831, 0.6176, 0.4885], ["O", 0.7323, 0.1688, 0.9335], ["O", 0.0547, 0.238, 0.4634], ["Hf", 0.1855, 0.655, 0.5267], ["O", 0.7938, 0.7679, 0.763], ["O", 0.7793, 0.7304, 0.2937], ["Hf", 0.5683, 0.2503, 0.9909], ["O", 0.9949, 0.64, 0.7519], ["O", 0.9563, 0.0365, 0.5705], ["Ti", 0.173, 0.5365, 0.0258], ["O", 0.4456, 0.0908, 0.3186], ["O", 0.1402, 0.7257, 0.9392], ["O", 0.1862, 0.3841, 0.0895], ["O", 0.9451, 0.9462, 0.3286], ["O", 0.2423, 0.6323, 0.3526], ["O", 0.4111, 0.8718, 0.7838], ["Hf", 0.9898, 0.1985, 0.6466], ["O", 0.8081, 0.8505, 0.5491], ["O", 0.3681, 0.8316, 0.0198], ["O", 0.4701, 0.9422, 0.5361], ["O", 0.6021, 0.3507, 0.5652], ["O", 0.339, 0.5749, 0.9495], ["Hf", 0.7676, 0.3297, 0.1902], ["Ti", 0.746, 0.5688, 0.3557], ["Hf", 0.4239, 0.6068, 0.3519], ["Ti", 0.1316, 0.2829, 0.2119], ["O", 0.6005, 0.2824, 0.3178], ["O", 0.0497, 0.4035, 0.2869], ["Hf", 0.4743, 0.6901, 0.007], ["Ti", 0.7348, 0.7647, 0.9257], ["O", 0.03, 0.5646, 0.1083], ["Hf", 0.8867, 0.6809, 0.1343], ["O", 0.2601, 0.244, 0.283], ["Hf", 0.2997, 0.5303, 0.7765], ["O", 0.0107, 0.848, 0.1096], ["O", 0.8996, 0.2887, 0.0879], ["O", 0.799, 0.4029, 0.3789], ["Hf", 0.8422, 0.9527, 0.7134], ["O", 0.523, 0.6702, 0.1716], ["O", 0.0354, 0.1395, 0.2364], ["Hf", 0.7348, 0.6844, 0.6257], ["O", 0.288, 0.0739, 0.8089], ["O", 0.1684, 0.5073, 0.6542], ["O", 0.6663, 0.9149, 0.3642], ["O", 0.5081, 0.0743, 0.9522], ["O", 0.9712, 0.3835, 0.6346], ["O", 0.8004, 0.931, 0.899], ["Ti", 0.3796, 0.9705, 0.9003], ["O", 0.6808, 0.9893, 0.676], ["O", 0.7993, 0.1762, 0.3104], ["O", 0.6843, 0.3921, 0.0448], ["Ti", 0.6315, 0.9414, 0.5353], ["Ti", 0.426, 0.2812, 0.2653], ["Hf", 0.3606, 0.9247, 0.3729], ["O", 0.0581, 0.9246, 0.79], ["O", 0.6401, 0.1073, 0.4736], ["O", 0.5899, 0.7655, 0.5874], ["O", 0.5946, 0.3659, 0.8495], ["O", 0.2385, 0.7144, 0.7104], ["O", 0.5977, 0.5806, 0.3996], ["Ti", 0.9682, 0.0063, 0.1422]]}, "run_times": ["r²SCAN and HSE06 on the channel's crystal in our DFT code (8 atoms): 26 s on 16 vCPUs (Intel Xeon).", "melt, quench and vibrations of the glass with PET-MAD, 6 runs (105 atoms): 1,919 to 3,175 s each on 4 vCPUs (AMD EPYC).", "r²SCAN relaxation of the glass in our DFT code, 6 runs (105 atoms): 136 to 359 s each on 16 vCPUs (AMD EPYC).", "levels of the glass in our DFT code, once with HSE06 and twice with dielectric-dependent PBE0, 6 runs (105 atoms): 445 to 846 s each on 16 vCPUs (AMD EPYC, Intel Xeon).", "melt and quench of the insulator on the channel with PET-MAD, 10 runs (215 atoms): 458 to 1,498 s each on 16 vCPUs (AMD EPYC, Intel Xeon).", "r²SCAN relaxation of the stack in our DFT code, 10 runs (215 atoms): 150 to 654 s each on 16 vCPUs (AMD EPYC, Intel Xeon)."]}